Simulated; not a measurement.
{"formula": "Mg48Si34O85(OH)62", "space_group": "Pm", "property": "a calculation that gave no result", "of": "relaxed structure and ground state", "method": {"name": "optB86b-vdW", "program": "VASP 6.6.1", "in_general": "The crystal is relaxed with density functional theory in VASP, a plane-wave PAW code, using optB86b-vdW, a nonlocal van der Waals functional, with spin. DFT starts from a learned potential's guess (PET-MAD or PET-OMat) where that lies near the starting structure, and from the starting structure too where the guess goes far. A few collinear magnetic orders are tried wherever a moment survives, and the relaxation keeps the starting symmetry unless such an order lowers it. All this is at 0 K, for perfectly ordered crystals, without zero-point energy, spin–orbit coupling or a Hubbard U. VASP gives the energies, forces and stresses, and our own optimiser moves the atoms and the cell, with the stress corrected for the finite cutoff."}, "notes": ["Its times may leave out other runs that it had begun."], "structure": {"relaxed_in": null, "starting_structure": "a measured one from the Crystallography Open Database", "before_relaxation": {"space_group": "Pm", "cell": {"a": 7.263, "b": 9.251, "c": 43.505, "beta": 91.32}, "sites": [["Mg", "1a", 0, 0, 0], ["Mg", "1a", 0.0065, 0, 0.2498], ["Mg", "1a", 0.0219, 0, 0.1245], ["Mg", "1a", 0.8448, 0, 0.6256], ["Mg", "1a", 0.8573, 0, 0.5014], ["Mg", "1a", 0.8692, 0, 0.7502], ["Mg", "1a", 0.9219, 0, 0.3759], ["Mg", "1a", 0.9344, 0, 0.8756], ["Mg", "1b", 0.0139, 0.5, 0.0623], ["Mg", "1b", 0.0186, 0.5, 0.1872], ["Mg", "1b", 0.8453, 0.5, 0.5637], ["Mg", "1b", 0.8519, 0.5, 0.6878], ["Mg", "1b", 0.8815, 0.5, 0.4389], ["Mg", "1b", 0.8974, 0.5, 0.813], ["Mg", "1b", 0.9692, 0.5, 0.3127], ["Mg", "1b", 0.9721, 0.5, 0.9379], ["Mg", "2c", 0.0014, 0.3338, 0.2498], ["Mg", "2c", 0.0011, 0.3336, 0.9999], ["Mg", "2c", 0.014, 0.1661, 0.0622], ["Mg", "2c", 0.0161, 0.1661, 0.1872], ["Mg", "2c", 0.0194, 0.3332, 0.1244], ["Mg", "2c", 0.8447, 0.3335, 0.6253], ["Mg", "2c", 0.8459, 0.1667, 0.5635], ["Mg", "2c", 0.8517, 0.1667, 0.6877], ["Mg", "2c", 0.8559, 0.3336, 0.5012], ["Mg", "2c", 0.8681, 0.3334, 0.75], ["Mg", "2c", 0.8794, 0.1657, 0.4388], ["Mg", "2c", 0.8963, 0.166, 0.8128], ["Mg", "2c", 0.921, 0.3336, 0.376], ["Mg", "2c", 0.9345, 0.3334, 0.8757], ["Mg", "2c", 0.9686, 0.1669, 0.3129], ["Mg", "2c", 0.9715, 0.1661, 0.9382], ["H", "1a", 0.1405, 0, 0.5445], ["H", "1a", 0.1405, 0, 0.6676], ["H", "1a", 0.1755, 0, 0.4204], ["H", "1a", 0.1815, 0, 0.7905], ["H", "1a", 0.2265, 0, 0.9153], ["H", "1a", 0.2555, 0, 0.2949], ["H", "1a", 0.2765, 0, 0.0413], ["H", "1a", 0.2845, 0, 0.1673], ["H", "1a", 0.5725, 0, 0.5842], ["H", "1a", 0.5845, 0, 0.7096], ["H", "1a", 0.5985, 0, 0.4579], ["H", "1a", 0.6355, 0, 0.8355], ["H", "1a", 0.6605, 0, 0.3304], ["H", "1a", 0.6875, 0, 0.9601], ["H", "1a", 0.7175, 0, 0.206], ["H", "1a", 0.7265, 0, 0.0832], ["H", "1b", 0.1325, 0.5, 0.6066], ["H", "1b", 0.1525, 0.5, 0.4822], ["H", "1b", 0.1535, 0.5, 0.729], ["H", "1b", 0.2105, 0.5, 0.8528], ["H", "1b", 0.2135, 0.5, 0.3575], ["H", "1b", 0.2605, 0.5, 0.9781], ["H", "1b", 0.2765, 0.5, 0.2302], ["H", "1b", 0.2845, 0.5, 0.1045], ["H", "1b", 0.5745, 0.5, 0.6464], ["H", "1b", 0.5785, 0.5, 0.521], ["H", "1b", 0.6095, 0.5, 0.7728], ["H", "1b", 0.6285, 0.5, 0.3937], ["H", "1b", 0.6535, 0.5, 0.8976], ["H", "1b", 0.6925, 0.5, 0.2674], ["H", "1b", 0.7105, 0.5, 0.0217], ["H", "1b", 0.7255, 0.5, 0.145], ["H", "2c", 0.2295, 0.3324, 0.9156], ["H", "2c", 0.2495, 0.3331, 0.295], ["H", "2c", 0.2625, 0.1679, 0.9787], ["H", "2c", 0.2785, 0.333, 0.0418], ["H", "2c", 0.2795, 0.1669, 0.2303], ["H", "2c", 0.2815, 0.333, 0.1671], ["H", "2c", 0.2845, 0.1688, 0.1042], ["H", "2c", 0.5745, 0.1671, 0.5208], ["H", "2c", 0.5755, 0.3332, 0.5842], ["H", "2c", 0.5765, 0.1661, 0.6468], ["H", "2c", 0.5835, 0.3339, 0.7097], ["H", "2c", 0.5995, 0.332, 0.4584], ["H", "2c", 0.6035, 0.1664, 0.7729], ["H", "2c", 0.6245, 0.167, 0.3941], ["H", "2c", 0.6355, 0.3321, 0.8356], ["Si", "2c", 0.2237, 0.1664, 0.6068], ["Si", "2c", 0.2259, 0.3341, 0.5465], ["Si", "2c", 0.2276, 0.334, 0.6672], ["Si", "2c", 0.2363, 0.1654, 0.487], ["Si", "2c", 0.2411, 0.1661, 0.7277], ["Si", "2c", 0.2642, 0.3342, 0.4275], ["Si", "2c", 0.2656, 0.3336, 0.7876], ["Si", "2c", 0.3015, 0.1654, 0.8468], ["Si", "2c", 0.3011, 0.1663, 0.3674], ["Si", "2c", 0.5653, 0.1646, 0.9033], ["Si", "2c", 0.5739, 0.3353, 0.3224], ["Si", "2c", 0.605, 0.3339, 0.9627], ["Si", "2c", 0.6117, 0.1656, 0.2631], ["Si", "2c", 0.624, 0.1663, 0.0222], ["Si", "2c", 0.6313, 0.3332, 0.2032], ["Si", "2c", 0.6352, 0.3326, 0.0825], ["Si", "2c", 0.6374, 0.1655, 0.1428], ["O", "1a", 0.0028, 0, 0.5445], ["O", "1a", 0.0045, 0, 0.6676], ["O", "1a", 0.0376, 0, 0.4204], ["O", "1a", 0.0417, 0, 0.7905], ["O", "1a", 0.0889, 0, 0.9153], ["O", "1a", 0.116, 0, 0.2949], ["O", "1a", 0.1405, 0, 0.0413], ["O", "1a", 0.1491, 0, 0.1673], ["O", "1a", 0.3033, 0, 0.6045], ["O", "1a", 0.3166, 0, 0.4851], ["O", "1a", 0.3227, 0, 0.7249], ["O", "1a", 0.3697, 0, 0.8394], ["O", "1a", 0.3748, 0, 0.3688], ["O", "1a", 0.4905, 0, 0.9124], ["O", "1a", 0.5205, 0, 0.2613], ["O", "1a", 0.5505, 0, 0.1436], ["O", "1a", 0.5535, 0, 0.0225], ["O", "1a", 0.7071, 0, 0.5842], ["O", "1a", 0.7215, 0, 0.7096], ["O", "1a", 0.7366, 0, 0.4579], ["O", "1a", 0.7726, 0, 0.8355], ["O", "1a", 0.7987, 0, 0.3304], ["O", "1a", 0.8263, 0, 0.9601], ["O", "1a", 0.856, 0, 0.206], ["O", "1a", 0.8641, 0, 0.0832], ["O", "1b", 0.0136, 0.5, 0.4822], ["O", "1b", 0.0164, 0.5, 0.729], ["O", "1b", 0.0731, 0.5, 0.8528], ["O", "1b", 0.0749, 0.5, 0.3575], ["O", "1b", 0.1242, 0.5, 0.9781], ["O", "1b", 0.1383, 0.5, 0.2302], ["O", "1b", 0.1491, 0.5, 0.1045], ["O", "1b", 0.3058, 0.5, 0.5451], ["O", "1b", 0.3102, 0.5, 0.6655], ["O", "1b", 0.3417, 0.5, 0.7827], ["O", "1b", 0.3438, 0.5, 0.4268], ["O", "1b", 0.4635, 0.5, 0.3174], ["O", "1b", 0.5265, 0.5, 0.9648], ["O", "1b", 0.5485, 0.5, 0.2056], ["O", "1b", 0.5545, 0.5, 0.0827], ["O", "1b", 0.711, 0.5, 0.6464], ["O", "1b", 0.716, 0.5, 0.521], ["O", "1b", 0.7479, 0.5, 0.7728], ["O", "1b", 0.7666, 0.5, 0.3937], ["O", "1b", 0.7926, 0.5, 0.8976], ["O", "1b", 0.8311, 0.5, 0.2674], ["O", "1b", 0.8494, 0.5, 0.0217], ["O", "1b", 0.863, 0.5, 0.145], ["O", "1b", 0.9961, 0.5, 0.6066], ["O", "2c", 0.003, 0.166, 0.6064], ["O", "2c", 0.0105, 0.3344, 0.5449], ["O", "2c", 0.014, 0.3332, 0.6681], ["O", "2c", 0.0183, 0.1665, 0.4834], ["O", "2c", 0.0206, 0.1664, 0.7293], ["O", "2c", 0.0428, 0.3328, 0.4215], ["O", "2c", 0.0468, 0.3329, 0.791], ["O", "2c", 0.0773, 0.1677, 0.3579], ["O", "2c", 0.0812, 0.168, 0.8536], ["O", "2c", 0.0902, 0.3324, 0.9156], ["O", "2c", 0.1121, 0.3331, 0.295], ["O", "2c", 0.1232, 0.1679, 0.9787], ["O", "2c", 0.1378, 0.1669, 0.2303], ["O", "2c", 0.1419, 0.333, 0.0418], ["O", "2c", 0.1466, 0.333, 0.1671], ["O", "2c", 0.1499, 0.1688, 0.1042], ["O", "2c", 0.307, 0.2624, 0.5773], ["O", "2c", 0.3106, 0.2381, 0.638], ["O", "2c", 0.3122, 0.2409, 0.5179], ["O", "2c", 0.3208, 0.2614, 0.6985], ["O", "2c", 0.3246, 0.2598, 0.4596], ["O", "2c", 0.3348, 0.233, 0.7588], ["O", "2c", 0.3638, 0.2664, 0.8179], ["O", "2c", 0.3855, 0.2453, 0.4027], ["O", "2c", 0.4425, 0.2237, 0.8748], ["O", "2c", 0.4725, 0.2343, 0.3458], ["O", "2c", 0.5034, 0.2647, 0.9323], ["O", "2c", 0.5158, 0.262, 0.2889], ["O", "2c", 0.5359, 0.247, 0.9923], ["O", "2c", 0.5441, 0.2375, 0.2306], ["O", "2c", 0.5508, 0.2533, 0.0511], ["O", "2c", 0.5533, 0.2586, 0.1709], ["O", "2c", 0.5568, 0.244, 0.1112], ["O", "2c", 0.7079, 0.3332, 0.5842], ["O", "2c", 0.7115, 0.1661, 0.6468], ["O", "2c", 0.7136, 0.1671, 0.5208], ["O", "2c", 0.7211, 0.3339, 0.7097], ["O", "2c", 0.7383, 0.332, 0.4584], ["O", "2c", 0.7434, 0.1664, 0.7729], ["O", "2c", 0.7616, 0.167, 0.3941], ["O", "2c", 0.7718, 0.3321, 0.8356], ["O", "2c", 0.7912, 0.1664, 0.8978], ["O", "2c", 0.7923, 0.3322, 0.3305], ["O", "2c", 0.825, 0.3338, 0.9604], ["O", "2c", 0.8309, 0.1652, 0.2679], ["O", "2c", 0.8511, 0.167, 0.0217], ["O", "2c", 0.8588, 0.333, 0.206], ["O", "2c", 0.8642, 0.1667, 0.1446], ["O", "2c", 0.8661, 0.3326, 0.0832]]}}, "notes_on_the_results": {"notes": ["It was stopped before it finished."]}, "run_times": {"this_calculation": ["The learned potential PET-MAD, first guess at the structure, which DFT may not use (291 atoms): 5.5 min on 4 vCPUs (AMD EPYC).", "VASP, optB86b-vdW single point (291 atoms, 6 k-points, spin-polarised, light settings): 3.9 h on 32 vCPUs (AMD EPYC).", "The learned potential PET-OMat, finite-difference Hessian to precondition DFT's relaxation (291 atoms): 8.8 min on 4 vCPUs (Intel Xeon).", "VASP, optB86b-vdW relaxation, unfinished (291 atoms, 6 k-points): 10 h on 32 vCPUs (Intel Xeon).", "VASP, optB86b-vdW single point, unfinished (291 atoms, 6 k-points, spin-polarised, light settings): 10 h on 32 vCPUs (Intel Xeon).", "Together these used 765 vCPU-hours."]}}